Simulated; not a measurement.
{"formula": "SrPdBr5", "space_group": "C2/c", "property": "magnetic ground state among collinear orders", "method": {"name": "r²SCAN+rVV10", "program": "dft", "known_error": "On insulators without a U in our tests, it told rightly whether a magnet has a net moment or is an antiferromagnet in 124 of 135, missed measured ordered moments by 0.4 μB on average, and gave an order to 9 of 22 that really have none. Its competing phases and elements may have used any of our builds. Put on one zero, their energies agreed within 0.13 meV per atom in nine of ten, but about one magnetic run in fifty ended in another state."}, "notes": ["The moments are spins alone, and a site's is that within a sphere whose radius is about 0.4 of its atom's shortest bond."], "caution": "Some of these results are doubtful; see the notes after them.", "values": {"magnetic_order": "antiferromagnetic", "kind_of_order_is_decided_in_this_method": true, "net_moment_μB_per_formula_unit": 0.0, "site_moments_μB": {"Pd": [0.13, -0.13]}, "list_of_orders": [{"order": "the ground state's order (spins opposed in all of the Pd–Pd pairs at 5.38 Å)", "energy_meV_per_magnetic_atom": -11.9}, {"order": "no moments", "energy_meV_per_magnetic_atom": 0}]}, "structure": {"cell": {"a": 9.239, "b": 10.163, "c": 9.907, "beta": 111.77}, "sites": [["Sr", "4e", 0, 0.0679, 0.25], ["Pd", "4c", 0.25, 0.25, 0], ["Br", "4e", 0, 0.7675, 0.25], ["Br", "8f", 0.0693, 0.3218, 0.1158], ["Br", "8f", 0.2191, 0.0171, 0.0636]], "relaxed_in": "r²SCAN+rVV10", "starting_structure": "a calculated one from the Alexandria database"}, "ground_state": {"method": "r²SCAN+rVV10", "program": "dft", "energy_above_hull_meV_per_atom": 40}, "notes_on_the_results": {"notes": ["By their coarse meshes of k-points, the list's energies can be several meV off.", "Spins are opposed in all of the Pd–Pd pairs at 5.38 Å and in all at 6.87 Å. The spins form alternating (100) layers, 4.3 Å apart. The pairs that Br bridges at over 140° are Pd–Br–Pd at 5.38 Å (172°), all opposed.", "This is the lowest state found from seven collinear starts. The list's distances and energies, per Pd, are from rougher runs with fewer k-points, on the structure relaxed from parallel spins. With the full k-points, and relaxed only where that promised a gain, this state lies 1.6 meV per Pd below the state without moments. Relaxing this order promised next to no gain, so its structure is the one to which the parallel start relaxed.", "In r²SCAN+rVV10, a gap as narrow as this crystal's is often half the real one, or less."]}}